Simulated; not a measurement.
{"formula": "Cs2NaNiF6", "space_group": "C2/m", "property": "Bader charges", "method": {"name": "r²SCAN+U (U = 2.4 eV on Ni), with Bader's analysis of the density", "program": "our DFT code", "known_error": "In our tests on over 100 crystals, our DFT code's and VASP's mean charges of an element differed by 0.01 e in the median, and by about 0.3 e at most, in perchlorates, where our DFT code's match a calculation with all the electrons."}, "notes": ["Sites are numbered by element in the order of the structure's list, and are given only where an element's atoms differ by 0.05 e or more.", "A Bader charge is not an oxidation state: in a salt it's usually smaller, and in an alloy it also counts how the atoms share the space.", "Our own script averages the atoms' charges, and gives any maximum of the density on a bond between two like atoms of a non-metal or metalloid to those atoms.", "The remaining notes are on the crystal's structure and ground state.", "In our tests on five chlorides and bromides, the gap in r²SCAN with a U was up to 1.5 eV too narrow. We have tested no fluoride, whose gap may be several eV too narrow.", "r²SCAN+U can choose the wrong magnetic order, or give one to a crystal that really has none.", "With a U, an order of the d orbitals can distort a crystal far more than it really does."], "caution": "The crystal's structure or ground state is in some doubt; see the notes after the results.", "values": {"mean_charges_e": {"Cs": 0.92, "Na": 0.9, "Ni": 1.73, "F": -0.75}, "charges_of_unlike_sites_e": {"F1": -0.69, "F2": -0.69, "F3": -0.78, "F4": -0.77}, "mean_basin_volumes_Å3": {"Cs": 32.1, "Na": 8.0, "Ni": 7.1, "F": 14.5}}, "structure": {"cell": {"a": 10.641, "b": 6.251, "c": 10.625, "beta": 109.97}, "sites": [["Cs", "4i", 0.1226, 0, 0.3836], ["Cs", "4i", 0.2855, 0, 0.8485], ["Na", "4i", 0.3997, 0, 0.2111], ["Ni", "2a", 0, 0, 0], ["Ni", "2d", 0, 0.5, 0.5], ["F", "4i", 0.1723, 0, 0.1063], ["F", "4i", 0.4009, 0, 0.6067], ["F", "8j", 0.0412, 0.2219, 0.8925], ["F", "8j", 0.113, 0.2877, 0.6165]], "relaxed_in": "r²SCAN+U (U = 2.4 eV on Ni)", "starting_structure": "a calculated one from the Open Quantum Materials Database"}, "ground_state": {"method": "r²SCAN+U", "program": "our DFT code", "energy_above_hull_meV_per_atom": 0, "magnetic_order": "ferromagnetic", "kind_of_order_is_decided_in_this_method": false}, "notes_on_the_results": {"notes": ["The remaining notes are on the crystal's structure and ground state.", "The crystal's relaxation began in space group R-3m with 20 atoms in the primitive cell, and didn't keep that symmetry.", "The magnetic order is undecided, since the lowest states are too close to rank with confidence.", "The gap depends on the order: in r²SCAN+U and on the same k-points, another state, with opposed spins and no net moment, has a gap that is 0.07 eV wider."]}, "run_times": {"this_property": ["Our DFT code, r²SCAN+U single point with Bader charges (20 atoms, 108 k-points, spin-polarised): 2.5 min on 16 vCPUs (Intel Xeon)."]}}